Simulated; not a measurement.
{"formula": "Hf2ZrIr3", "space_group": "Cmmm", "property": "Mössbauer parameters", "of": {"nucleus": "193Ir"}, "method": {"name": "r²SCAN", "program": "dft", "known_error": "These runs use's own PAW data, which differ from the ground state's."}, "notes": ["Spin–orbit coupling is left out, which can move the gradients at and beside Hf and Ir. In our tests it moved some heavy elements' by next to nothing, and Bi's in Bi₂Se₃ by over half."], "caution": "Some of these results are doubtful; see the notes after them.", "structure": {"cell": {"a": 4.727, "b": 14.532, "c": 3.067}, "sites": [["Hf", "4i", 0, 0.3362, 0], ["Zr", "2a", 0, 0, 0], ["Ir", "2c", 0.5, 0, 0.5], ["Ir", "4j", 0, 0.1769, 0.5]], "relaxed_in": "r²SCAN", "starting_structure": "a calculated one from the Alexandria database"}, "values": {"sites": {"Ir1": {"isomer_shift_mm_per_s": 1.77, "quadrupole_splitting_mm_per_s": -1.9, "Vzz_1e21_V_per_m2": -11.5, "asymmetry": 0.68, "Vzz_axis": "along c (towards a neighbouring Ir)"}, "Ir2": {"isomer_shift_mm_per_s": 1.15, "quadrupole_splitting_mm_per_s": -0.93, "Vzz_1e21_V_per_m2": -6.02, "asymmetry": 0.12, "Vzz_axis": "along c (towards a neighbouring Ir)"}}, "mean_isomer_shift_mm_per_s": 1.36}, "ground_state": {"method": "r²SCAN", "program": "dft", "energy_above_hull_meV_per_atom": 110, "magnetic_order": "none"}, "notes_on_the_results": {"notes": ["The parameters are for atoms at rest. Velocities are for the γ ray of 73 keV. The splitting has the sign of eQVzz, for the ground level's tabulated quadrupole moment Q of +751 mb (Stone, IAEA, INDC(NDS)-0833, 2021). A site's number counts its element's sites in the structure's order.", "At Ir2, a coarser mesh of k-points changes the quadrupole splitting by 0.05 mm/s.", "By Löwdin's projections in the DFT code, Ir1's d orbitals hold 8.03 electrons, and dxy + dx²−y² − (dxz + dyz)/2 − dz² is +0.11, with z along the axis of Vzz; Ir2's d orbitals hold 8.01 electrons, and dxy + dx²−y² − (dxz + dyz)/2 − dz² is +0.09, with z along the axis of Vzz. These counts move charge from anions to cations, so they compare only between sites with like neighbours, and to about 0.03 electron. A positive imbalance makes Vzz more positive, but uneven p orbitals, which aren't counted, often outweigh it.", "The isomer shift is against Ir metal, from the density at the nucleus by a straight line that is fitted to the measured shifts of 7 sites. So few sites make the known error itself unsure, and five of them are complex ions, which we calculated in salts of our own choice."]}, "run_times": {"this_property": ["r²SCAN single point with electric field gradients (6 atoms, 3,648 k-points): 66 s on 4 vCPUs (Intel Xeon).", "r²SCAN single point with electric field gradients on a coarser k-mesh as a check (6 atoms, 1,800 k-points): 1.7 min on 4 vCPUs (Intel Xeon).", "r²SCAN single point (6 atoms, 864 k-points): 44 s on 4 vCPUs (Intel Xeon).", "Together these used 14 vCPU-minutes."]}}